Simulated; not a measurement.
{"formula": "Ba2Ag2Ga3", "space_group": "C2/m", "property": "orbital make-up of the electronic states", "method": {"name": "r²SCAN, with Löwdin's projections of the states", "program": "our DFT code", "known_error": "In our tests on 61 crystals, our DFT code and VASP agreed within 0.05 eV on a centre and 1 point on a share nine times in ten, but another choice of orbitals often changes a share by 10 to 60% of itself, and typically moves a centre by 0.1 eV, or by 0.3 for an early metal's d and 0.7 for a metal's p."}, "notes": ["Our DFT code projects the states on free atoms' orbitals, made orthogonal by Löwdin's method, and our own script averages over energy, so counts and shares are approximate.", "A shell's centre is the mean energy of the middle 80% of its filled states, over all its element's atoms, and its marks are the means around their 10% and 90% points. Its count includes its share of the bonds, so a formally empty shell has one too.", "Energies are from the Fermi level, and states are counted down to −12 eV, or −17 for Ba 5p, Ga 4s and Ga 4p. A shell may have gaps between its marks, so its centre is a mean and needn't be a level. Weight in a distant band can pull a mark far out, and the centre too.", "Densities of states are of both spins, and are converged to about 5%, except beside narrow peaks and in dips. Those at the Fermi level are averaged over about 0.1 eV, so beside a steep edge they take in its tail.", "The rest of the states lies in shells that aren't named, such as most elements' outer s, or in no orbital, as between the atoms. Most metals' empty p shells aren't projected on, so their neighbours' counts and shares take in part of that weight.", "The empty d shell of Ba is projected on for the shares, and not for the counts.", "The d shell of Ba is wide enough to take in part of the neighbours' states, so its weight at the Fermi level can be too high.", "These states are calculated without spin–orbit coupling, which would split Ba 5p."], "values": {"filled_shells": {"Ba 5p": {"electrons_per_atom": 6.0, "centre_eV": -13.94, "lower_mark_eV": -14.3, "upper_mark_eV": -13.4}, "Ag 4d": {"electrons_per_atom": 9.8, "centre_eV": -5.04, "lower_mark_eV": -5.5, "upper_mark_eV": -4.5}, "Ga 4s": {"electrons_per_atom": 1.3, "centre_eV": -6.22, "lower_mark_eV": -8.2, "upper_mark_eV": -2.0}, "Ga 4p": {"electrons_per_atom": 2.6, "centre_eV": -2.41, "lower_mark_eV": -7.1, "upper_mark_eV": -0.4}}, "states_at_the_fermi_level_per_eV_per_atom": 0.52, "mean_states_per_eV_per_atom_in_ranges_from_the_fermi_level": {"−1.5 to 0 eV": 0.49, "−0.3 to 0 eV": 0.52, "0 to 0.3 eV": 0.51, "0 to 1.5 eV": 0.52}, "shares_at_the_fermi_level_percent": {"Ga 4p": 42, "Ba 5d": 39, "Ga 4s": 4, "Ag 4d": 3, "the rest": 12}, "states_at_the_fermi_level_per_eV_per_atom_of_its_element": {"Ba 5d": 0.7, "Ag 4d": 0.05, "Ga 4s": 0.051, "Ga 4p": 0.51}}, "structure": {"cell": {"a": 11.345, "b": 4.927, "c": 6.842, "beta": 109.05}, "sites": [["Ba", "4i", 0.3517, 0, 0.2064], ["Ag", "4i", 0.3285, 0, 0.667], ["Ga", "2a", 0, 0, 0], ["Ga", "4i", 0.0815, 0, 0.3919]], "relaxed_in": "r²SCAN", "starting_structure": "a calculated one from the Alexandria database"}, "ground_state": {"method": "r²SCAN", "program": "our DFT code", "energy_above_hull_meV_per_atom": 123, "magnetic_order": "none"}, "notes_on_the_results": {"notes": ["Within 1.5 eV of the Fermi level the density of states, per eV and atom and averaged over about 0.1 eV, is highest (0.63) at −0.75 eV. Within 1.5 eV of the Fermi level it is lowest (0.29) at the lower end of that range."]}, "run_times": {"this_property": ["Our DFT code, r²SCAN single point with density of states, 2 runs (7 atoms, 384 k-points, 2,250-point k-mesh for the density of states): 43 to 74 s each on 16 vCPUs (Intel Xeon).", "Of these, the runs added for the analysis of the shells (methods run: r²SCAN) used 11 vCPU-minutes.", "Of these, the runs added for the analysis of the Fermi level (methods run: r²SCAN) used 20 vCPU-minutes.", "A calculation may also rest on runs that weren't added for it."]}}